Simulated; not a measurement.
{"formula": "Rb2NiCrS4", "space_group": "Fddd", "property": "magnetic ground state among collinear orders", "method": {"name": "r²SCAN+rVV10", "program": "dft", "known_error": "On insulators without a U in our tests, it told rightly whether a magnet has a net moment or is an antiferromagnet in 124 of 135, missed measured ordered moments by 0.4 μB on average, and gave an order to 9 of 22 that really have none. Its competing phases and elements may have used any of our builds. Put on one zero, their energies agreed within 0.13 meV per atom in nine of ten, but about one magnetic run in fifty ended in another state."}, "notes": ["The moments are spins alone, and a site's is that within a sphere whose radius is about 0.4 of its atom's shortest bond.", "r²SCAN's large moments can open a gap in a chalcogenide or pnictide of Fe, Co or Ni that is really a metal, as FeSe is, though a real gap may also be over twice as wide."], "caution": "Some of these results are doubtful; see the notes after them.", "structure": {"origin_choice": 2, "cell": {"a": 5.204, "b": 13.189, "c": 22.991}, "sites": [["Rb", "16g", 0.125, 0.125, 0.4466], ["Ni", "8a", 0.125, 0.125, 0.125], ["Cr", "8b", 0.125, 0.125, 0.625], ["S", "32h", 0.1137, 0.2822, 0.9279]], "relaxed_in": "r²SCAN+rVV10", "starting_structure": "a calculated one from the Alexandria database"}, "values": {"magnetic_order": "ferrimagnetic", "kind_of_order_is_decided_in_this_method": true, "net_moment_μB_per_formula_unit": 0.0, "site_moments_μB": {"Ni": 0.31, "Cr": -0.38}, "list_of_orders": [{"order": "the ground state's order (spins opposed in all of the Cr–Ni pairs at 2.60 Å, all at 6.59 Å and none of the Ni–Ni pairs at 6.75 Å)", "energy_meV_per_magnetic_atom": 0}, {"order": "spins opposed in all of the Cr–Ni pairs at 2.60 Å, all at 6.59 Å and half of the Ni–Ni pairs at 6.75 Å", "energy_meV_per_magnetic_atom": 0.0}, {"order": "spins opposed in all of the Cr–Ni pairs at 2.60 Å, all at 6.59 Å and all of the Ni–Ni pairs at 6.75 Å", "energy_meV_per_magnetic_atom": 0.1}]}, "ground_state": {"method": "r²SCAN+rVV10", "program": "dft", "energy_above_hull_meV_per_atom": 52}, "notes_on_the_results": {"notes": ["By their coarse meshes of k-points, the list's energies can be several meV off.", "The lowest orders that were compared lie within 1 meV per magnetic atom of each other, so in this method the crystal would order only below about 10 K, if at all, unless other pairs of spins couple more strongly.", "Spins are opposed in all of the Cr–Ni pairs at 2.60 Å.", "This is the lowest state found from 20 collinear starts. The list's distances and energies, per Ni or Cr atom, are from rougher runs with fewer k-points, on the structure relaxed from parallel spins. Some spins of a parallel start turned over by themselves, so there is no relaxed parallel state to compare with. The list leaves out further states, from +0.1 up."]}}